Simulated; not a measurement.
{"material": "amorphous SiO₂/largely crystalline HfO₂ with an oxide layer of 75% Th and 25% Ge", "family": "dipole layers between amorphous silica and largely crystalline hafnia", "design": {"dopant": "Ge", "codopant": "Th", "share": 75}, "added_cations_1e14_per_cm2": {"Ge": 1.81, "Th": 5.44}, "method": "Learned potentials made this structure. NEP89 quenched the two films, and PET-MAD relaxed them, and then, with every mass set to 25 u, melted the middle of the stack at 5000 K, held it at 3200 K for 4.5 ps, cooled it to 1400 K in 9 ps and then to 100 K, and relaxed it. r²SCAN at 500 eV (PAW, Γ point, dipole correction) then relaxed it for up to 12 steps, towards 0.12 eV/Å. Atoms tagged 0 stayed where the potentials put them, and those tagged 2 moved as one body. The undoped stacks' and crystalline oxides' values were calculated beforehand in the DFT code, with the same PAW files. A threshold shift is the vacuum step of a blank, which is the same stack with a layer of HfO₂, less this stack's.", "check_against_measurements": "This method missed its check: for six elements, differences between mean shifts were 0.32 V off, where 0.25 was allowed and predicting no change gives 0.44. That supports a large change's direction, and not its size. The other quantities are unchecked. No measured shift was compared for Ge. No measured shift was compared for Th.", "limits": "There is no silicon channel, gate metal or fixed charge, and the layer was put at the interface by hand. The potentials have no explicit long-range electrostatics. PET-MAD's energies favour large dipoles more than r²SCAN's do, so it probably exaggerates differences between layers. The slab's free faces can set its gap. The melt's height is fixed by an assumed volume for each oxide, which the added thickness mostly repeats.", "note": "This is one small glass. Its step scatters from glass to glass by 0.6 to 1.2 V, depending on the layer, so only the mean of many is a prediction. A state's shares are as the DFT code divides it among the atoms, and another division would give other shares.", "zero_of_the_shifts": "The blank only adds HfO₂ to HfO₂, which should shift nothing, yet its vacuum step lies 0.26 ± 0.05 V from that of the stack with no layer, for an unknown cause. So the zero of these shifts is unsure by about that much, and those from the blank were mostly more negative than the measured ones.", "threshold_shift_of_all_cells_V": {"mean": -0.305, "standard_error": 0.062, "cells": 126, "mean_from_the_stack_with_no_layer": -0.036}, "r2SCAN": {"vacuum_step_hafnia_less_silica_eV": 0.673, "slab_gap_eV": 4.11, "highest_filled_state_shares": {"Si": 0.0, "O": 0.95, "Hf": 0.05, "Th": 0.0, "Ge": 0.0}, "lowest_empty_state_shares": {"Si": 0.02, "O": 0.48, "Hf": 0.35, "Th": 0.14, "Ge": 0.01}, "threshold_shift_V": -1.069, "largest_force_left_eV_per_angstrom": 0.113, "dopants": {"Ge": {"effective_coordination_number": 3.98, "oxygen_bond_angstrom": 1.752, "share_of_its_oxygens_on_Si": 0.25, "share_of_its_oxygens_on_Hf": 0.38}, "Th": {"effective_coordination_number": 5.73, "oxygen_bond_angstrom": 2.358, "share_of_its_oxygens_on_Si": 0.33, "share_of_its_oxygens_on_Hf": 0.48}}, "Si_O_Si_bridges": 43, "oxygens_on_one_Si": 11, "O_O_bonds": 0}, "structure_from_the_learned_potentials": {"cell_angstrom": [10.5, 10.5, 31.0], "elements": "Si O O Si Si Si Si O O Si Si O Si O O O O O O Si O O Si O O O O Si O Si O Si O O O O O O Si O O O Si O Si O Si Si O Si O Si Si O O Si O O O O O O O Si O Si O O O O O O O O O O Hf O O O O O O Hf Hf O Hf Hf Hf Hf O Hf O O Hf Hf Hf O O O O O O Hf Hf O O O O O O O Hf O O Hf O O O O O Hf O Hf O O O O O O O Hf O Hf O Hf Hf O O O Hf O Hf Hf O Th O Th O O Ge Th Th O O Ge O O Th O O O O O O O O Th", "tags": "111001111100101010001101100110101000101010111000011100101001101101110101111211211211111112111211211121221121112122111221211122121221121121112211111111111111111111111111", "positions_angstrom": [[0.141, 3.236, 13.14], [4.744, 5.04, 10.638], [2.3, 8.454, 11.196], [3.596, 3.694, 6.881], [5.059, 10.08, 8.701], [7.904, 4.411, 12.251], [3.246, 6.232, 14.311], [4.819, 9.258, 16.845], [0.483, 3.885, 14.628], [1.525, 7.312, 12.032], [6.963, 6.134, 8.468], [6.933, 4.547, 8.759], [9.171, 8.064, 13.186], [4.485, 0.013, 5.49], [8.93, 4.112, 13.433], [4.47, 0.942, 8.004], [1.806, 2.597, 13.156], [0.477, 1.61, 8.148], [4.698, 9.013, 7.553], [1.615, 8.083, 7.34], [9.037, 2.371, 20.769], [10.2, 5.753, 9.614], [4.222, 6.594, 6.834], [0.213, 4.04, 11.71], [8.047, 3.311, 11.03], [10.227, 4.294, 7.49], [6.672, 10.283, 8.867], [3.352, 9.662, 11.432], [4.205, 1.914, 13.179], [5.058, 1.201, 6.487], [6.614, 0.638, 12.038], [3.952, 9.093, 6.089], [9.922, 0.026, 9.957], [4.401, 7.62, 5.553], [2.312, 8.982, 6.13], [0.42, 6.954, 7.267], [2.043, 7.035, 13.553], [8.428, 6.353, 7.766], [4.386, 3.594, 9.975], [5.656, 6.439, 7.576], [8.78, 6.959, 14.245], [4.059, 3.789, 8.428], [2.938, 1.983, 12.167], [3.278, 2.944, 10.924], [7.172, 3.224, 9.646], [4.502, 2.638, 6.037], [7.608, 0.792, 7.968], [0.862, 3.185, 7.965], [8.03, 2.126, 8.84], [7.225, 7.136, 11.299], [3.947, 5.326, 13.159], [0.774, 4.858, 10.46], [9.959, 5.845, 8.006], [2.048, 3.235, 6.865], [8.512, 3.182, 16.309], [10.395, 0.1, 8.402], [6.948, 7.185, 9.718], [1.39, 3.783, 9.392], [3.802, 5.15, 6.232], [4.381, 9.739, 10.145], [3.941, 9.447, 12.917], [8.996, 0.065, 7.539], [7.929, 2.034, 18.386], [5.172, 5.434, 12.151], [0.916, 9.347, 8.14], [9.387, 10.125, 15.426], [5.719, 2.662, 10.052], [0.002, 7.82, 12.293], [6.688, 1.162, 6.652], [1.733, 5.986, 11.125], [2.917, 7.122, 7.748], [8.183, 5.864, 11.585], [3.959, 2.354, 21.387], [3.123, 3.607, 18.277], [4.062, 10.249, 21.69], [6.867, 0.236, 25.51], [3.911, 9.342, 14.947], [3.107, 0.672, 15.762], [8.797, 6.012, 23.87], [9.567, 0.263, 18.58], [3.838, 4.966, 20.557], [10.061, 3.972, 23.128], [6.008, 3.878, 18.389], [3.272, 10.386, 17.727], [9.786, 1.876, 17.318], [1.543, 0.721, 18.229], [8.011, 0.566, 19.945], [5.645, 6.004, 20.924], [0.213, 2.311, 22.029], [5.395, 5.812, 24.379], [9.213, 7.301, 21.626], [5.751, 2.176, 22.483], [6.131, 3.964, 21.022], [3.708, 9.403, 24.338], [5.057, 9.065, 20.549], [10.491, 5.902, 22.597], [7.734, 7.59, 23.163], [0.701, 6.012, 20.445], [6.595, 9.726, 19.28], [5.013, 7.204, 19.303], [6.78, 4.813, 25.353], [9.903, 1.81, 12.879], [0.5, 7.513, 23.633], [5.627, 9.854, 24.319], [2.412, 7.321, 20.099], [6.431, 8.055, 21.552], [7.541, 2.678, 23.42], [6.472, 5.937, 22.747], [4.237, 7.322, 14.955], [2.41, 6.097, 18.45], [2.119, 2.475, 23.254], [1.411, 3.503, 20.782], [2.872, 0.547, 23.082], [6.193, 7.883, 24.49], [0.694, 3.304, 17.349], [9.311, 6.611, 19.654], [7.97, 10.449, 16.163], [6.513, 0.268, 22.702], [4.753, 4.099, 23.356], [0.67, 8.171, 18.676], [3.641, 6.544, 24.881], [3.03, 3.997, 22.311], [3.154, 9.135, 19.354], [0.688, 10.081, 19.7], [8.676, 9.269, 23.781], [10.02, 0.804, 23.225], [1.138, 8.531, 21.079], [9.032, 2.399, 25.459], [3.697, 7.486, 21.763], [1.968, 5.638, 22.847], [4.588, 1.29, 23.906], [7.702, 3.667, 19.736], [9.379, 9.926, 20.873], [8.31, 0.928, 24.34], [10.32, 0.93, 15.648], [10.339, 9.305, 22.587], [8.434, 4.055, 24.554], [6.358, 6.389, 16.7], [4.613, 1.298, 18.263], [4.638, 3.38, 16.031], [2.591, 7.671, 23.637], [1.586, 9.602, 23.386], [4.614, 2.892, 19.581], [1.31, 4.435, 19.02], [6.34, 4.437, 12.68], [9.305, 5.137, 15.594], [8.035, 8.395, 11.975], [6.37, 2.012, 16.482], [6.388, 1.739, 20.425], [5.573, 10.496, 14.753], [5.788, 1.172, 13.457], [8.749, 0.511, 11.69], [4.472, 5.529, 17.341], [7.512, 5.757, 20.028], [0.35, 6.318, 16.573], [0.804, 7.972, 16.92], [8.614, 7.586, 18.15], [2.52, 0.565, 11.507], [2.487, 2.873, 15.697], [6.798, 2.265, 14.348], [10.001, 8.795, 16.071], [2.838, 5.234, 15.514], [9.558, 4.65, 18.997], [9.215, 9.634, 13.801], [5.809, 6.932, 12.065], [1.282, 0.729, 21.257], [2.288, 8.756, 16.415], [6.883, 8.464, 17.287]]}, "structure_after_r2SCAN": {"cell_angstrom": [10.5, 10.5, 31.0], "elements": "Si O O Si Si Si Si O O Si Si O Si O O O O O O Si O O Si O O O O Si O Si O Si O O O O O O Si O O O Si O Si O Si Si O Si O Si Si O O Si O O O O O O O Si O Si O O O O O O O O O O Hf O O O O O O Hf Hf O Hf Hf Hf Hf O Hf O O Hf Hf Hf O O O O O O Hf Hf O O O O O O O Hf O O Hf O O O O O Hf O Hf O O O O O O O Hf O Hf O Hf Hf O O O Hf O Hf Hf O Th O Th O O Ge Th Th O O Ge O O Th O O O O O O O O Th", "tags": "111001111100101010001101100110101000101010111000011100101001101101110101111211211211111112111211211121221121112122111221211122121221121121112211111111111111111111111111", "positions_angstrom": [[0.218, 3.306, 13.167], [4.888, 5.047, 10.566], [2.238, 8.494, 11.217], [3.596, 3.694, 6.881], [5.059, 10.08, 8.701], [7.964, 4.413, 12.267], [3.398, 6.102, 14.223], [5.276, 9.029, 16.582], [0.596, 3.876, 14.642], [1.612, 7.247, 12.023], [6.963, 6.134, 8.468], [6.933, 4.547, 8.759], [9.249, 8.04, 13.124], [4.485, 0.013, 5.49], [9.009, 4.182, 13.442], [4.47, 0.942, 8.004], [1.937, 2.607, 13.129], [0.477, 1.61, 8.148], [4.698, 9.013, 7.553], [1.615, 8.083, 7.34], [9.527, 2.176, 20.489], [10.242, 5.77, 9.607], [4.222, 6.594, 6.834], [0.31, 4.137, 11.749], [8.086, 3.304, 11.034], [10.227, 4.294, 7.49], [6.672, 10.283, 8.867], [3.356, 9.644, 11.381], [4.328, 1.854, 13.093], [5.058, 1.201, 6.487], [6.538, 0.425, 11.68], [3.952, 9.093, 6.089], [9.923, 0.046, 9.957], [4.401, 7.62, 5.553], [2.312, 8.982, 6.13], [0.42, 6.954, 7.267], [2.222, 7.004, 13.523], [8.428, 6.353, 7.766], [4.444, 3.609, 9.955], [5.656, 6.439, 7.576], [8.733, 7.103, 14.292], [4.059, 3.789, 8.428], [3.026, 1.985, 12.112], [3.324, 2.986, 10.898], [7.197, 3.231, 9.653], [4.502, 2.638, 6.037], [7.608, 0.792, 7.968], [0.862, 3.185, 7.965], [8.03, 2.126, 8.84], [7.275, 7.141, 11.281], [3.959, 5.218, 12.986], [0.837, 4.891, 10.45], [9.959, 5.845, 8.006], [2.048, 3.235, 6.865], [8.766, 3.073, 16.096], [10.395, 0.1, 8.402], [6.957, 7.193, 9.705], [1.39, 3.783, 9.392], [3.802, 5.15, 6.232], [4.344, 9.677, 10.083], [4.063, 9.402, 12.798], [8.996, 0.065, 7.539], [8.286, 1.83, 18.139], [5.259, 5.419, 12.1], [0.916, 9.347, 8.14], [9.738, 10.052, 15.245], [5.75, 2.645, 10.036], [0.05, 7.549, 12.311], [6.688, 1.162, 6.652], [1.878, 5.99, 11.034], [2.917, 7.122, 7.748], [8.209, 5.844, 11.539], [4.437, 2.12, 21.134], [3.612, 3.4, 18.037], [4.556, 10.007, 21.411], [7.351, 0.005, 25.239], [4.198, 9.15, 14.79], [3.501, 0.513, 15.628], [9.281, 5.782, 23.599], [10.063, 0.182, 18.312], [4.341, 4.722, 20.29], [10.545, 3.741, 22.857], [6.45, 3.727, 18.158], [3.787, 10.219, 17.55], [10.104, 1.834, 17.08], [2.132, 0.518, 18.156], [8.468, 0.359, 19.665], [6.146, 5.774, 20.638], [0.696, 2.091, 21.783], [5.879, 5.582, 24.108], [9.702, 7.087, 21.348], [6.236, 1.957, 22.229], [6.616, 3.734, 20.78], [4.191, 9.173, 24.067], [5.555, 8.823, 20.283], [10.963, 5.681, 22.334], [8.218, 7.36, 22.892], [1.154, 5.768, 20.174], [7.118, 9.464, 18.989], [5.694, 6.928, 18.913], [7.263, 4.583, 25.082], [10.03, 1.88, 12.809], [0.983, 7.282, 23.363], [6.111, 9.624, 24.048], [2.859, 7.102, 19.848], [6.926, 7.82, 21.272], [8.025, 2.448, 23.149], [6.938, 5.717, 22.469], [4.516, 7.106, 14.804], [2.888, 5.891, 18.202], [2.603, 2.245, 22.983], [1.894, 3.269, 20.529], [3.355, 0.316, 22.811], [6.677, 7.652, 24.219], [1.185, 3.016, 17.19], [9.807, 6.375, 19.35], [8.316, 10.316, 15.991], [6.996, 0.037, 22.431], [5.237, 3.868, 23.085], [1.019, 7.98, 18.434], [4.124, 6.313, 24.61], [3.516, 3.767, 22.056], [3.725, 8.812, 19.065], [1.126, 9.893, 19.453], [9.16, 9.039, 23.51], [10.504, 0.573, 22.954], [1.617, 8.314, 20.809], [9.516, 2.169, 25.188], [4.222, 7.235, 21.425], [2.452, 5.408, 22.576], [5.071, 1.059, 23.635], [8.172, 3.445, 19.504], [9.83, 9.724, 20.599], [8.793, 0.697, 24.069], [10.669, 0.858, 15.441], [10.817, 9.085, 22.32], [8.917, 3.824, 24.284], [6.932, 6.036, 16.31], [5.157, 1.103, 18.008], [5.045, 3.218, 15.761], [3.074, 7.44, 23.366], [2.07, 9.372, 23.115], [5.102, 2.688, 19.345], [1.824, 4.201, 18.777], [6.401, 4.431, 12.698], [9.332, 5.252, 15.66], [8.126, 8.383, 11.923], [6.754, 1.845, 16.152], [6.857, 1.513, 20.183], [5.84, 10.343, 14.509], [5.882, 0.979, 13.176], [8.734, 0.635, 11.704], [4.942, 5.284, 17.07], [8.062, 5.512, 19.844], [0.748, 6.213, 16.231], [1.171, 7.825, 16.67], [9.051, 7.062, 17.67], [2.589, 0.577, 11.462], [2.796, 2.713, 15.453], [7.18, 1.942, 13.854], [10.416, 8.743, 15.846], [3.117, 5.04, 15.401], [10.022, 4.433, 18.639], [9.476, 9.631, 13.63], [5.868, 6.93, 12.066], [1.748, 0.481, 21.033], [2.663, 8.628, 16.23], [7.285, 8.179, 17.02]]}, "run_times": ["melt and quench of 2 cells with the learned potential PET-MAD, 64 runs (168 atoms): 3,576 to 6,918 s each on 4 vCPUs (AMD EPYC, Intel Xeon).", "r²SCAN relaxation, 127 runs (168 atoms): 183 to 1,219 s each on 16 vCPUs (AMD EPYC, Intel Xeon).", "HSE06 single point, 4 runs (168 atoms): 518 to 1,259 s each on 16 vCPUs (AMD EPYC, Intel Xeon)."]}